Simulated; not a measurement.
{"formula": "InGaSe2", "space_group": "I4/mcm", "property": "optical response and colour of a metal", "method": {"name": "r²SCAN+rVV10", "program": "dft", "known_error": "In our tests on 21 metals, its reflectance near 633 nm missed the measured one by 4 percentage points in the median, but by 19 to 28 in copper, TiN and AuAl₂, and in an earlier test by 38 in VN."}, "notes": ["The spectrum is that of independent particles, without local fields or spin–orbit coupling. The free electrons' damping isn't calculated, but taken as 0.1 eV. The transitions between bands are smeared by 0.1 eV, and their lifetimes, which would smooth peaks and dips, are left out.", "A reflectance is a flat surface's at normal incidence, and the colour is that of its mirror reflection in daylight. They and ε are means over polarisations. The film is free-standing and has that mean ε, and the sunlight is AM1.5G. The sphere is far smaller than the wavelength, and a value for a range is a mean over photon energy. The dip is the lowest clear local minimum from 390 to 750 nm, and its place is only rough.", "The lowest plasmon is taken as the first energy at which ε₁ rises through zero with an ε₂ under 2, or under 5 if that zero is sharp. The strongest peak of energy loss can lie far higher. Over 8 eV ε₁ often grazes zero, so the plasmon can be many eV wide, and another zero could have counted. Its energy hasn't been tested against measurement.", "The remaining notes are on the crystal's structure and ground state.", "A crystal with this formula and space group has been made, but this one began from another, predicted structure, and needn't have the same arrangement of atoms."], "caution": "The crystal's structure or ground state is in some doubt; see the notes after the results.", "values": {"unscreened_plasma_energy_of_free_electrons_eV": 1.68, "least_unscreened_plasma_energy_over_polarisations_eV": 1.34, "polarisation_of_plasmon_and_onset": "along c", "lowest_plasmon_eV": 14.64, "interband_onset_eV": null, "reflectance_percent": {"450 nm": 34, "550 nm": 33, "633 nm": 30, "650 nm": 29}, "permittivity_at_633_nm": {"ε1": 9.6, "ε2": 2.8}, "dip_in_reflectance": {"wavelength_nm": 700, "reflectance_percent": 29}, "interband_ε2": {"0.5 eV": 11, "0.75 eV": 9.3, "1 eV": 5.7, "1.25 eV": 4.0, "1.5 eV": 3.2, "2 eV": 2.8, "3 eV": 9.1, "5 eV": 13}, "colour_CIELAB": {"L*": 63, "a*": -3, "b*": -3, "C*": 4}, "sunlight_absorbed_by_an_opaque_piece_percent": 68, "daylight_through_a_10_nm_film_percent": 54, "width_of_hyperbolic_range_eV": 0.0, "absorption_of_a_small_sphere_in_water_um2_per_um3": {"400 to 700 nm": 8.2, "700 to 1350 nm": 4.3}, "mean_interband_ε2_from_800_to_2500_nm": 6.4}, "structure": {"cell": {"a": 8.15, "c": 6.045}, "sites": [["In", "4c", 0, 0, 0], ["Ga", "4b", 0, 0.5, 0.25], ["Se", "8h", 0.163, 0.663, 0]], "relaxed_in": "r²SCAN+rVV10", "starting_structure": "a calculated one from the Alexandria database"}, "ground_state": {"method": "r²SCAN+rVV10", "program": "dft", "energy_above_hull_meV_per_atom": 38, "magnetic_order": "none"}, "notes_on_the_results": {"notes": ["The free electrons' plasma energy is 1.68 eV (1.3 across c and 2.2 along c). The plasmon is given for light polarised along c, where the crystal conducts best. That polarisation's ε₁ first rises through zero at 0.32 eV, but with an ε₂ of 27 that is too damped to count as a plasmon. The lowest zero that is sharp, or has little loss, is the plasmon at 14.64 eV.", "Up to 8 eV, the mean ε₂ of the transitions between bands has local peaks of 11 at 0.6 eV, 9.1 at 3.0 eV and 14 at 4.4 eV. For light polarised along c, the ε₂ of the transitions between bands is already over 1 at 0.3 eV, the lowest energy that is looked at, so no onset is given. A clear window, in which it stays under 1 just above the plasmon, is looked for only where the plasmon lies under 5 eV.", "At 633 nm, depending on the polarisation, it reflects 31% across c and 26% along c, a contrast of 5 points.", "Between 0.5 and 5 eV, a small sphere of it in water absorbs with its most prominent peak at 3.76 eV, where its cross-section for each volume is 17 μm² per μm³ and ε is 5.5 + 7.9i for the polarisation that absorbs most. By 5 eV that cross-section has risen further, to 38. The sphere's plasmon needs ε₁ near −3.5 and a small ε₂.", "From 5.34 eV to 6.73 eV, ε₁ is negative for one polarisation and positive for another, and that is the widest of several such stretches. But to count as hyperbolic it has to be larger in size than ε₂ in both, and no such range is 0.05 eV wide. Within that stretch it comes nearest at 6.33 eV, where ε is −1.5 + 6.7i across c and 1.7 + 7.4i along c.", "The remaining notes are on the crystal's structure and ground state.", "Learned potentials relaxed some other structures of this formula and put them higher, and DFT didn't calculate them, so one may still be lower."]}, "run_times": {"this_property": ["r²SCAN+rVV10 single point with independent-particle optics (8 atoms, 7×7×7 k-mesh, 115 bands, k·p interpolation between the k-points): 68 s on 4 vCPUs (AMD EPYC)."]}}